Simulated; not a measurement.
{"formula": "PtVS2", "space_group": "P6_3/mmc", "property": "electric field gradients and quadrupole couplings", "method": {"name": "r²SCAN", "program": "dft", "known_error": "In our tests on 74 crystals, 83 quadrupole couplings of various elements lay typically 10% from the measured ones, and within 25% four times in five, though small ones can be far off."}, "notes": ["The gradients are for atoms at rest. Vzz is the tensor's principal value of largest size. A coupling is the size of eQVzz/h, for the isotope's tabulated quadrupole moment Q (Stone, IAEA, INDC(NDS)-0833, 2021).", "Spin–orbit coupling is left out, which can move the gradients at and beside Pt. In our tests it moved some heavy elements' by next to nothing, and Bi's in Bi₂Se₃ by over half."], "caution": "Some of these results are doubtful; see the notes after them.", "values": {"sites": {"Pt": {"Vzz_1e21_V_per_m2": null}, "V": {"Vzz_1e21_V_per_m2": -5.47, "asymmetry": 0.0, "Vzz_axis": "along c", "isotope": "51V", "quadrupole_coupling_size_MHz": 6.87, "highest_NQR_line_MHz": 1.47}, "S": {"Vzz_1e21_V_per_m2": 3.58, "asymmetry": 0.0, "isotope": "33S", "quadrupole_coupling_size_MHz": 6.0, "highest_NQR_line_MHz": 3.0}}}, "structure": {"cell": {"a": 3.097, "c": 14.944}, "sites": [["Pt", "2a", 0, 0, 0], ["V", "2c", "1/3", "2/3", 0.25], ["S", "4e", 0, 0, 0.1522]], "relaxed_in": "r²SCAN", "starting_structure": "a calculated one from the Alexandria database"}, "ground_state": {"method": "r²SCAN", "program": "dft", "energy_above_hull_meV_per_atom": 128, "magnetic_order": "none"}, "notes_on_the_results": {"notes": ["In 10²¹ V/m², Vzz comes out as −14.5 (asymmetry 0.00) at Pt. That isn't given as a value, since it's what is left of large parts that cancel, on which our codes have disagreed.", "By Löwdin's projections, V's d orbitals hold 4.03 electrons, and dxy + dx²−y² − (dxz + dyz)/2 − dz² is −0.15, with z along the axis of Vzz. These counts move charge from anions to cations, so they compare only between sites with like neighbours, and to about 0.03 electron. A positive imbalance makes Vzz more positive, but uneven p orbitals, which aren't counted, often outweigh it.", "At S, a coarser mesh of k-points may change the gradient by up to a quarter, or by 0.04 × 10²¹ V/m² where it is small."]}, "run_times": {"this_property": ["r²SCAN single point with electric field gradients (8 atoms, 4,056 k-points): 9 s on 16 vCPUs (AMD EPYC).", "r²SCAN single point with electric field gradients (8 atoms, 2,205 k-points): 16 s on 4 vCPUs (AMD EPYC).", "r²SCAN single point (8 atoms, 1,024 k-points): 15 s on 4 vCPUs (AMD EPYC).", "Together these used 4.5 vCPU-minutes."]}}